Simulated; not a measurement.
{"property": "core-level binding energies and their shifts (XPS)", "surface": "bare Al(111)", "species": "What this step leaves on the surface.", "step": "Further dissociation, on bare Al(111): first WCl₅ dissociates at its bond to Cl; and in this step the fragment gives Cl to the face", "equation": "WCl₄* → WCl₃* + Cl*", "notation": "A star marks what is bound to the surface.", "molecules": ["WCl₅, tungsten pentachloride"], "structure_from": "r²SCAN+rVV10 in our DFT code relaxed it, after a search with a learned potential. In that functional the step's energy is +0.25 eV, where a negative one is downhill. That doesn't show that the step occurs, and the product may have lower forms.", "series": ["Core levels after a step on several surfaces: first WCl₅ dissociates at its bond to Cl; and in this step the fragment gives Cl to the face, changing the surface", "Core levels after a step on bare Al(111): first MCl₅ dissociates at its bond to Cl; and in this step the fragment gives Cl to the face, changing the central atom M", "Core levels after a step on bare Al(111): WCl₅ loses one Cl after another, the first as it arrives from the gas, changing the number of ligands already lost"], "slab": "The slab was cut from the bulk crystal, with 4 atomic layers. The lowest 2 are held at the bulk's places. Here its cell has 64 Al, W and 5 Cl in all, on 1.10 nm², which makes 0.91 of the added species per nm².", "definition": "A binding energy is the energy that takes one electron out of that atom's core shell, with the other electrons relaxed and the nuclei held, as in the main line of an X-ray photoelectron spectrum (XPS). It counts from the Fermi level. For a shift from a gas, the clean face's work function is added. A shift is this line less the other, so that a positive one is a higher binding energy. Its initial-state part is the change in the depth of the shell's Kohn–Sham level without a hole, and its final-state part is the rest, which is negative where the hole is better screened. Satellites, multiplets and vibrations are left out.", "method": "Plane-wave PAW DFT in VASP 6.6.1, in r²SCAN, RPBE and PBEsol, all on that one structure, with a cutoff of 450 eV, real-space projectors, Gaussian smearing of 0.15 eV, a Γ-centred 3×3 mesh, and the Coulomb kernel cut off across the vacuum. The PAW files are Al_GW, W_sv_GW and Cl_GW. Each energy is the difference of two self-consistent total energies, with and without the hole (ΔSCF). The hole is spherical and has no spin, and the rest of the core is frozen. The runs have no spin. The electron goes to the Fermi level. Our own classical correction, for a charge and its mirror image with the calculated dipole, takes out the repulsion of the hole's periodic images. Charges are Bader's, from critic2, and count the hole's own. They're only a rough guide to a shift, since a hole makes its atom's basin swell, and the border between two atoms of one element moves easily. So a species' gain of Bader electrons overstates what the hole draws from the slab, most of all where its atom is bonded to the surface. A bond here is a distance within about 0.4 Å of the sum of two covalent radii.", "scale": "The calculation gives only differences, so each functional is made to match one measured line of each element, which no shift depends on: W 4f7/2 at 31.4 eV from the Fermi level in tungsten (as given by the X-Ray Data Booklet); Cl 2p3/2 at 207.39 eV in HCl gas (as given by Beach, 1985); Al 2p3/2 at 72.7 eV from the Fermi level in aluminium (as given by Preobrajenski et al., 2021).", "known_errors": "Our lab check was on faces of metals, clean and with atoms or small molecules. r²SCAN missed 19 measured shifts of the substrate's own top atoms by 0.07 eV on average, or 20% of their mean size (RPBE by 0.06 eV and PBEsol by 0.06 eV), and by 0.1 at most, and had the right sign in 15 of the 15 of 0.2 eV or more. It missed 34 binding energies by 0.20 eV on average, or 0.05% (RPBE by 0.26 eV and PBEsol by 0.27 eV), and by 0.7 at most. In a change of those from one species or surface to another it missed by 0.29 eV, or 23% of the changes' mean size. That met our own marks. It had no case like this one, with such a species on this sort of substrate, so these values' errors may be larger. A transition metal's own line in a compound is less sure: r²SCAN missed 6 measured shifts of Ti, Cr, Fe and Co between gases by 0.45 eV on average, or 18% (HSE06 by 0.30 eV). The scale of W is set in a metallic crystal, and carries over to other materials less well. On such scales r²SCAN's binding energies of gases were off from measurements by -0.1 to +0.1 eV for Sn, -1.2 to -0.3 eV for Ti, -1.1 to -0.3 eV for Cr, +0.3 to +0.4 eV for Fe and +0.2 to +0.9 eV for Co (at most 0.3%), and no other element was tested. A distance between such a line and another element's has that error too, and shifts between like compounds should be surer. On the molecules by which we chose the PAW files, r²SCAN's shifts differed on average from those of all-electron PySCF, whose whole core relaxes, by 0.07 eV for W (1%; 4 molecules; 0.03 eV in the final-state part alone), 0.09 eV for Cl (3%; 7 molecules; 0.03 eV in the final-state part alone) and 0.15 eV for Al (6%; 6 molecules; 0.09 eV in the final-state part alone). In tests on Al, Cu or Ru, a line moved by 0.02 eV on average and 0.07 at most with the holes twice as far apart, at the same coverage (6 holes, in PBEsol); by 0.01 eV on average and 0.02 at most with a finer k-mesh (6 holes, in PBEsol); by 0.04 eV on average and 0.14 at most with a cutoff of 600 eV and exact projectors (6 holes, in r²SCAN). At the top of a tall species the holes' distance moved one by 0.11 eV. No thicker slab of a metal was tested. No shift of a surface species from a free molecule was checked against measurements, and such a one also has the error of the face's vacuum level. The lines are for this coverage, and include the field of the species in the other cells. In three PBEsol tests outside metals, a quarter of the coverage moved a line by 0.14 to 0.37 eV, or 14 to 27% of the species' change to the vacuum level. A line also depends on its structure: bonds 0.02 Å shorter moved one molecule's Hf 4f by 0.22 eV.", "not_calculated": "The lines of 3 further sorts of atom in or beside the species.", "substrate": {"about": "Its own lines are of a hole in a supercell of 64 atoms of the bulk crystal, at the slab's calculated lattice. The scales' crystals have lattices of their own, so even a pure metal's line can differ a little from the one that sets its scale.", "binding_energy_eV": {"Al 2p3/2": {"r²SCAN": 72.65, "RPBE": 72.64, "PBEsol": 72.64}}, "clean_face's_work_function_eV": {"r²SCAN": 4.07, "RPBE": 3.97, "PBEsol": 4.1}, "work_function_with_the_species_in_r²SCAN_eV": 4.82}, "lines": [{"line": "W 4f7/2", "atom": "W1", "which_is": "W in Cl3W, bonded to 3 Cl, and to 6 Al of the surface", "atoms_like_it_with_itself": 1, "bond_lengths_ang": {"Cl": [2.59, 2.61, 2.64], "surface Al": [2.55, 2.55, 2.56, 2.6, 2.66, 2.68]}, "height_over_the_clean_face's_outermost_heavy_atom_ang": 1.7, "binding_energy_eV": {"r²SCAN": 30.73, "RPBE": 30.79, "PBEsol": 30.79}, "shifts": [{"from": "free WF6's W bonded to 6 F", "eV": {"r²SCAN": -11.07, "RPBE": -10.43, "PBEsol": -10.29}, "initial-state_part_in_r²SCAN_eV": -6.77, "final-state_part_in_r²SCAN_eV": -4.3}], "in_r²SCAN": {"bader_charge_without_and_with_the_hole_e": [-2.5, -2.73], "species'_gain_of_bader_electrons_with_the_hole": 1.16, "correction_for_the_hole's_images_already_included_eV": 0.0}}, {"line": "Cl 2p3/2", "atom": "Cl2", "which_is": "Cl, bonded to 2 Al of the surface", "atoms_like_it_with_itself": 2, "bond_lengths_ang": {"surface Al": [2.28, 2.49]}, "height_over_the_clean_face's_outermost_heavy_atom_ang": 2.8, "binding_energy_eV": {"r²SCAN": 199.1, "RPBE": 199.08, "PBEsol": 199.12}, "shifts": [{"from": "free HCl's Cl bonded to H", "eV": {"r²SCAN": -4.22, "RPBE": -4.35, "PBEsol": -4.17}, "initial-state_part_in_r²SCAN_eV": -0.31, "final-state_part_in_r²SCAN_eV": -3.91}], "in_r²SCAN": {"bader_charge_without_and_with_the_hole_e": [-0.87, -0.16], "species'_gain_of_bader_electrons_with_the_hole": 0.41, "range_of_the_like_atoms'_initial-state_shifts_from_this_one_eV": [0.0, 0.21], "correction_for_the_hole's_images_already_included_eV": -0.02}}, {"line": "Cl 2p3/2", "atom": "Cl3", "which_is": "Cl in Cl3W, bonded to W, and to Al of the surface", "atoms_like_it_with_itself": 3, "bond_lengths_ang": {"W": [2.61], "surface Al": [2.23]}, "height_over_the_clean_face's_outermost_heavy_atom_ang": 3.3, "binding_energy_eV": {"r²SCAN": 198.97, "RPBE": 198.99, "PBEsol": 199.03}, "shifts": [{"from": "free HCl's Cl bonded to H", "eV": {"r²SCAN": -4.35, "RPBE": -4.43, "PBEsol": -4.26}, "initial-state_part_in_r²SCAN_eV": -0.57, "final-state_part_in_r²SCAN_eV": -3.78}], "in_r²SCAN": {"bader_charge_without_and_with_the_hole_e": [-0.75, -0.1], "species'_gain_of_bader_electrons_with_the_hole": 0.67, "correction_for_the_hole's_images_already_included_eV": -0.03}}, {"line": "Al 2p3/2", "atom": "Al4", "which_is": "surface Al bonded to 3 Al, and to 2 Cl and W of the species", "atoms_like_it_with_itself": 2, "bond_lengths_ang": {"Al": [2.62, 2.85, 3.01], "species Cl": [2.25, 2.39], "species W": [2.6]}, "height_over_the_clean_face's_outermost_heavy_atom_ang": 1.4, "binding_energy_eV": {"r²SCAN": 73.3, "RPBE": 73.3, "PBEsol": 73.3}, "shifts": [{"from": "the substrate's own line", "eV": {"r²SCAN": 0.65, "RPBE": 0.66, "PBEsol": 0.66}, "initial-state_part_in_r²SCAN_eV": 0.35, "final-state_part_in_r²SCAN_eV": 0.3}], "in_r²SCAN": {"bader_charge_without_and_with_the_hole_e": [1.5, 0.21], "range_of_the_like_atoms'_initial-state_shifts_from_this_one_eV": [0.0, 0.07], "correction_for_the_hole's_images_already_included_eV": 0.0}}, {"line": "Al 2p3/2", "atom": "Al5", "which_is": "surface Al bonded to 4 Al, and to Cl and W of the species", "atoms_like_it_with_itself": 1, "bond_lengths_ang": {"Al": [2.66, 2.7, 2.71, 2.74], "species Cl": [2.23], "species W": [2.66]}, "height_over_the_clean_face's_outermost_heavy_atom_ang": 1.2, "binding_energy_eV": {"r²SCAN": 72.68, "RPBE": 72.73, "PBEsol": 72.76}, "shifts": [{"from": "the substrate's own line", "eV": {"r²SCAN": 0.03, "RPBE": 0.08, "PBEsol": 0.12}, "initial-state_part_in_r²SCAN_eV": -0.07, "final-state_part_in_r²SCAN_eV": 0.1}], "in_r²SCAN": {"bader_charge_without_and_with_the_hole_e": [1.05, -0.53], "correction_for_the_hole's_images_already_included_eV": 0.0}}, {"line": "Al 2p3/2", "atom": "Al6", "which_is": "surface Al bonded to 8 Al, and to W of the species", "atoms_like_it_with_itself": 1, "bond_lengths_ang": {"Al": "2.56 to 3.02", "species W": [2.56]}, "height_over_the_clean_face's_outermost_heavy_atom_ang": -0.1, "binding_energy_eV": {"r²SCAN": 72.24, "RPBE": 72.31, "PBEsol": 72.33}, "shifts": [{"from": "the substrate's own line", "eV": {"r²SCAN": -0.41, "RPBE": -0.33, "PBEsol": -0.31}, "initial-state_part_in_r²SCAN_eV": -0.5, "final-state_part_in_r²SCAN_eV": 0.09}], "in_r²SCAN": {"bader_charge_without_and_with_the_hole_e": [0.94, -1.32], "correction_for_the_hole's_images_already_included_eV": 0.0}}, {"line": "Al 2p3/2", "atom": "Al7", "which_is": "surface Al bonded to 6 Al, and to W of the species", "atoms_like_it_with_itself": 1, "bond_lengths_ang": {"Al": [2.64, 2.71, 2.76, 2.87, 3.01, 3.01], "species W": [2.55]}, "height_over_the_clean_face's_outermost_heavy_atom_ang": 0.0, "binding_energy_eV": {"r²SCAN": 72.39, "RPBE": 72.47, "PBEsol": 72.5}, "shifts": [{"from": "the substrate's own line", "eV": {"r²SCAN": -0.26, "RPBE": -0.17, "PBEsol": -0.14}, "initial-state_part_in_r²SCAN_eV": -0.3, "final-state_part_in_r²SCAN_eV": 0.04}], "in_r²SCAN": {"bader_charge_without_and_with_the_hole_e": [0.68, -1.0], "correction_for_the_hole's_images_already_included_eV": 0.0}}], "agreement_of_the_functionals": {"shifts_whose_sign_they_agree_on": 6, "shifts_whose_sign_they_disagree_on": 0, "other_shifts_within_0.1_eV_of_zero_in_one_or_more": 1, "their_mean_span": "0.21 eV, or 7% of the shifts' mean size"}, "clean_face's_top_atoms'_binding_energies_in_r²SCAN_eV": ["Al bonded to 9 Al, 0.0 Å deep: 72.58", "Al bonded to 12 Al, 2.3 Å deep: 72.63"], "structure": {"about": "In Å, with z along the outward normal. The atoms with lines are numbered, and the rest of the species and the slab's nearest atoms follow.", "cell_ang": [[11.281, 0.0, 0.0], [-5.641, 9.77, 0.0], [0.0, 0.0, 21.0]], "atoms": ["W1 0.00 0.00 0.00", "Cl2 -3.50 2.20 1.03", "Cl3 0.47 2.02 1.59", "Al4 1.10 -2.33 -0.36", "Al5 0.84 2.46 -0.57", "Al6 -1.26 1.30 -1.81", "Al7 1.84 0.23 -1.75", "Cl 0.06 -4.20 0.68", "Cl 1.69 -1.25 1.52", "Cl -1.66 -0.67 1.94", "Al -2.66 0.26 0.19", "Al -0.18 -5.34 -1.33", "Al -3.50 2.97 -1.33", "Al -1.27 -1.44 -1.67", "Al -1.25 2.32 -4.16", "Al 2.96 -3.52 -1.77", "Al 2.97 -0.17 -4.10", "Al 3.08 3.24 -1.76", "Al -1.04 4.03 -1.79", "Al 4.35 -0.94 -1.81", "Al 0.14 -0.19 -4.03", "Al -2.65 -0.15 -3.94", "Al 1.55 2.25 -3.97"]}, "run_times": ["the ground state of a slab in VASP, in PBEsol and then RPBE and then r²SCAN (70 atoms): 959 s on 16 vCPUs (AMD EPYC).", "a core hole of a slab in VASP, in PBEsol and then RPBE and then r²SCAN, 7 runs (70 atoms): 450 to 1,063 s each on 16 vCPUs (AMD EPYC, Intel Xeon)."]}